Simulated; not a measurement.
{"formula": "LaNi2Ge2", "space_group": "I4/mmm", "property": "relaxed structure and formation energy", "method": {"name": "r²SCAN", "program": "dft", "known_error": "On alloys and other crystals with few anions or none in our tests, it missed measured formation enthalpies by 0.05 eV per atom and volumes by 1.5% on average."}, "notes": ["A learned potential took the relaxation's first steps, and DFT finished it. No distortion of lower symmetry was looked for, except any that an order of spins or orbitals brings, so the crystal may be unstable against one.", "The hull is built from a list of measured and predicted phases of these elements, in the same method. Most of those were relaxed by a learned potential and then loosely by DFT, which in a few left the potential's cell as it was.", "In our tests the cohesive energies of 22 transition metals missed by 0.4 eV per atom on average, and a compound carries its elements' errors in proportion.", "The states at the Fermi level are averaged over about 0.1 eV.", "The formation energy is relative to double hcp La, ferromagnetic fcc Ni and diamond Ge."], "structure": {"cell": {"a": 4.185, "c": 9.889}, "sites": [["La", "2a", 0, 0, 0], ["Ni", "4d", 0, 0.5, 0.25], ["Ge", "4e", 0, 0, 0.3635]], "relaxed_in": "r²SCAN", "before_relaxation": {"source": "a calculated one from the Materials Project", "space_group": "I4/mmm", "cell": {"a": 4.184, "c": 9.882}, "sites": [["La", "2a", 0, 0, 0], ["Ni", "4d", 0, 0.5, 0.25], ["Ge", "4e", 0, 0, 0.3634]]}}, "values": {"formation_energy_eV_per_atom": -0.701, "energy_above_hull_meV_per_atom": 0, "cohesive_energy_eV_per_atom": 4.9, "band_gap_eV": 0.0, "states_at_fermi_level_per_eV_per_atom": 0.79, "unenhanced_sommerfeld_coefficient_mJ_per_K2_per_mol_of_atoms": 1.87, "density_g_per_cm3": 7.7, "volume_Å3_per_atom": 17.32, "magnetic_order": "none", "dimensions_of_bonding": 3, "is_polar": false, "nearest_neighbours_Å": {"Ni–Ge": 2.37, "La–Ni": 3.24}, "neighbours": {"La": "8 Ni at 3.24 Å and 8 Ge at 3.25 Å [2 more Ge at 3.59 Å]", "Ni": "4 Ge at 2.37 Å, 4 Ni at 2.96 Å and 4 La at 3.24 Å", "Ge": "4 Ni at 2.37 Å, 1 Ge at 2.70 Å and 4 La at 3.25 Å [1 more La at 3.59 Å]"}, "lowest_mixture_of_other_formulas": [{"formula": "LaNi5Ge3", "space_group": "Cmcm", "share_of_atoms": 0.4, "formation_energy_eV_per_atom": -0.518, "structure_is_from": "Alexandria"}, {"formula": "LaNiGe2", "space_group": "Cmcm", "share_of_atoms": 0.356, "formation_energy_eV_per_atom": -0.809, "structure_is_from": "the Materials Project"}, {"formula": "La3Ni4Ge4", "space_group": "Immm", "share_of_atoms": 0.244, "formation_energy_eV_per_atom": -0.739, "structure_is_by_analogy": true}], "energy_above_that_mixture_meV_per_atom": -26}, "measured": ["The measured Debye temperature is 297 K, from the low-temperature heat capacity, on a polycrystal (Goetsch et al., arXiv:1112.1864, 2011).", "The measured Sommerfeld coefficient is 12.4 mJ/K² per mole of formula units, from 2.93 to 6.41 K, from the heat capacity, on a polycrystal (Goetsch et al., arXiv:1112.1864, 2011).", "Measured: Sommerfeld coefficient 2.48 mJ/(K² mol of atoms) (from 2.93 to 6.41 K, from the heat capacity, on a polycrystal)."], "notes_on_the_results": {"notes": ["Another structure of this formula, one built by analogy with a form of LaPt₂Ge₂, in space group P4/nmm, is level with the crystal, and has nearly the same volume.", "The relaxed crystal is itself among the listed phases, one from the Materials Project, and the Materials Project or the COD lists a sample in its space group.", "No lower state came from starting with parallel or opposed spins."]}, "run_times": {"relaxation_and_ground_state": ["r²SCAN single point, 13 runs: from 3 s (5 atoms, 400 k-points, light settings) to 35 s (10 atoms, 216 k-points, spin-polarised, light settings) on 4 vCPUs, summing to 3.3 min.", "r²SCAN relaxation, 2 runs (5 atoms, 512 k-points, spin-polarised, 6 steps): 21 to 23 s each on 16 vCPUs (AMD EPYC).", "r²SCAN single point with band energies (5 atoms, 512 k-points, bands at 284 k-points): 10 s on 4 vCPUs (AMD EPYC).", "Together these used 26 vCPU-minutes."]}}